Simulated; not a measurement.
{"material": "amorphous SiO₂/largely crystalline HfO₂ with an oxide layer of 50% Ac and 50% Tl, at 3.6×10¹⁴ cations/cm²", "family": "thinner and thicker dipole layers between amorphous silica and largely crystalline hafnia", "design": {"dopant": "Ac", "codopant": "Tl", "share": 50, "cations": 4}, "added_cations_1e14_per_cm2": {"Ac": 1.81, "Tl": 1.81}, "method": "Learned potentials made this structure. NEP89 quenched the two films, and PET-MAD relaxed them, and then, with every mass set to 25 u, melted the middle of the stack at 5000 K, held it at 3200 K for 4.5 ps, cooled it to 1400 K in 9 ps and then to 100 K, and relaxed it. r²SCAN at 500 eV (PAW, Γ point, dipole correction) then relaxed it for up to 12 steps, towards 0.12 eV/Å. Atoms tagged 0 stayed where the potentials put them, and those tagged 2 moved as one body. The undoped stacks' and crystalline oxides' values were calculated beforehand in the DFT code, with the same PAW files. A threshold shift is the vacuum step of a blank, which is the same stack with a layer of HfO₂, less this stack's. The blank's layer has as many cations as this one. What HSE06 adds to the blank is taken from a blank with eight. No cell was tested for whether bonds still join the silica to the hafnia.", "check_against_measurements": "At this dose the method failed its check. With La, Al and Y, mean shifts from the blank were 0.165 V off, where predicting no shift gives 0.166, though the three came out in the measured order. From the stack with no layer, which wasn't the check's zero, they were 0.05 V off. The measured values were interpolated or scaled from other doses, and the other elements and quantities are unchecked at this one. No measured shift was compared for Ac. No measured shift was compared for Tl.", "limits": "There is no silicon channel, gate metal or fixed charge, and the layer was put at the interface by hand. The potentials have no explicit long-range electrostatics. PET-MAD's energies favour large dipoles more than r²SCAN's do, so it probably exaggerates differences between layers. The slab's free faces can set its gap. The melt's height is fixed by an assumed volume for each oxide, which the added thickness mostly repeats.", "note": "This is one small glass. Its step scatters from glass to glass by 0.6 to 1.2 V, depending on the layer, so only the mean of many is a prediction. A state's shares are as the DFT code divides it among the atoms, and another division would give other shares.", "zero_of_the_shifts": "The blank only adds HfO₂ to HfO₂, which should shift nothing, yet its vacuum step lies 0.21 ± 0.05 V from that of the stack with no layer, for an unknown cause. So the zero of these shifts is unsure by about that much, and those from the blank were mostly more negative than the measured ones.", "threshold_shift_of_all_cells_V": {"mean": -0.551, "standard_error": 0.073, "cells": 127, "mean_from_the_stack_with_no_layer": -0.332}, "r2SCAN": {"vacuum_step_hafnia_less_silica_eV": -1.929, "slab_gap_eV": 3.395, "highest_filled_state_shares": {"O": 0.73, "Si": 0.03, "Hf": 0.01, "Tl": 0.23, "Ac": 0.0}, "lowest_empty_state_shares": {"O": 0.41, "Si": 0.0, "Hf": 0.57, "Tl": 0.01, "Ac": 0.01}, "threshold_shift_V": 0.197, "largest_force_left_eV_per_angstrom": 0.096, "dopants": {"Ac": {"effective_coordination_number": 5.22, "oxygen_bond_angstrom": 2.529, "share_of_its_oxygens_on_Si": 0.31, "share_of_its_oxygens_on_Hf": 0.85}, "Tl": {"effective_coordination_number": 4.47, "oxygen_bond_angstrom": 2.606, "share_of_its_oxygens_on_Si": 0.75, "share_of_its_oxygens_on_Hf": 0.62}}, "Si_O_Si_bridges": 43, "oxygens_on_one_Si": 10, "O_O_bonds": 0}, "structure_from_the_learned_potentials": {"cell_angstrom": [10.5, 10.5, 28.0], "elements": "O O O O Si O O Si Si Si O O Si O O O O Si Si O O O O O Si Si O Si O O O O O Si Si Si O Si Si Si Si O O O O O O Si O O O O O O O O O O Si Si Si O O Si O O Si O O O Si O O O O O Hf O O Hf O O O O Hf O O O O O O O Hf O Hf O Hf O O Hf O O Hf Hf Hf Hf O Hf Hf O O Hf O O Hf O O O O O O Hf Hf O Hf O O O O O Hf Hf Hf O O Hf O Hf O O Hf O O O Tl Tl O O Ac O O Ac", "tags": "10110100000110001001000101100101011111111000110110010101111011101001000121111222212212211111221112221112111221121212212121112112121222221221122211111111", "positions_angstrom": [[2.149, 6.226, 10.441], [8.428, 9.501, 7.391], [1.145, 2.739, 9.619], [10.395, 4.919, 15.156], [6.46, 1.243, 5.915], [6.391, 4.263, 12.31], [7.334, 5.438, 5.632], [0.918, 10.482, 6.429], [5.293, 10.36, 8.16], [8.407, 6.592, 6.09], [3.147, 2.494, 5.998], [8.227, 5.594, 13.786], [7.449, 8.2, 11.357], [2.041, 4.934, 5.968], [6.105, 4.55, 7.882], [6.341, 0.931, 7.507], [5.266, 0.068, 9.754], [0.314, 2.493, 8.242], [7.405, 8.448, 8.087], [2.076, 9.603, 9.994], [0.814, 1.424, 7.152], [8.409, 8.034, 5.26], [5.873, 8.886, 7.698], [4.645, 5.462, 9.907], [0.693, 5.272, 6.836], [6.297, 0.371, 10.985], [3.74, 10.384, 11.957], [3.574, 0.929, 6.043], [9.287, 2.164, 8.635], [5.283, 3.049, 10.047], [3.861, 0.274, 7.519], [5.148, 0.196, 14.988], [2.281, 0.068, 5.531], [0.66, 9.31, 9.25], [3.087, 7.341, 13.398], [9.136, 5.942, 15.06], [8.843, 8.366, 12.076], [0.762, 6.299, 9.629], [9.167, 1.294, 9.99], [6.724, 5.648, 13.105], [3.092, 9.152, 11.14], [7.872, 6.982, 7.582], [10.147, 10.115, 5.48], [5.003, 0.852, 5.245], [6.477, 9.488, 11.82], [0.151, 7.825, 9.709], [0.218, 3.897, 7.501], [5.367, 3.099, 11.731], [2.292, 8.411, 12.412], [9.927, 5.966, 6.065], [1.153, 6.205, 8.063], [6.684, 6.868, 12.002], [7.592, 0.254, 5.254], [2.027, 6.706, 14.439], [3.555, 4.084, 8.009], [7.724, 0.716, 10.292], [3.705, 6.161, 12.439], [5.99, 1.6, 11.985], [0.317, 3.531, 10.836], [6.264, 4.364, 6.25], [3.706, 6.403, 10.777], [10.168, 10.484, 9.833], [10.391, 5.026, 10.194], [4.898, 4.13, 8.922], [9.614, 2.401, 11.121], [6.743, 2.852, 5.8], [3.355, 4.049, 6.383], [1.076, 3.738, 12.199], [0.94, 9.397, 7.633], [4.732, 4.597, 5.694], [8.635, 9.6, 5.782], [7.467, 8.305, 9.715], [4.594, 9.558, 20.94], [9.649, 7.486, 15.084], [4.995, 3.585, 15.486], [3.214, 7.9, 19.054], [4.691, 1.796, 16.092], [7.363, 0.811, 22.7], [2.065, 9.556, 20.734], [0.823, 2.558, 22.322], [7.363, 7.814, 22.711], [3.589, 5.828, 16.856], [7.362, 4.306, 22.706], [4.92, 4.312, 22.748], [5.404, 5.377, 16.352], [4.919, 7.806, 22.751], [4.598, 2.56, 20.935], [0.269, 9.504, 17.106], [3.314, 0.704, 19.191], [5.787, 1.438, 17.742], [1.086, 7.025, 17.43], [8.505, 0.852, 19.109], [6.068, 2.558, 22.328], [9.841, 9.557, 20.943], [9.944, 3.808, 16.805], [8.656, 4.282, 19.053], [7.305, 2.598, 18.502], [4.921, 0.81, 22.751], [7.314, 6.066, 20.75], [6.066, 9.558, 22.332], [0.396, 2.387, 15.75], [6.153, 6.996, 17.552], [1.486, 0.827, 16.117], [0.818, 6.058, 22.324], [9.001, 9.638, 18.209], [7.645, 6.002, 18.495], [8.397, 2.614, 16.917], [3.48, 7.808, 21.219], [6.062, 6.059, 22.332], [7.527, 9.582, 17.077], [2.934, 2.202, 16.951], [8.727, 7.81, 21.233], [1.599, 9.694, 14.786], [7.312, 9.56, 20.746], [2.438, 6.002, 18.449], [4.597, 6.06, 20.932], [10.175, 4.312, 22.753], [6.314, 4.409, 17.97], [2.116, 7.811, 22.698], [3.968, 3.253, 12.448], [9.843, 6.062, 20.938], [2.159, 2.644, 18.7], [0.944, 7.941, 15.706], [0.951, 1.018, 18.251], [3.483, 4.309, 21.216], [5.823, 5.946, 14.447], [3.348, 4.265, 19.146], [2.07, 2.561, 20.734], [8.652, 7.794, 19.036], [2.116, 4.305, 22.691], [3.531, 10.182, 13.914], [3.485, 0.808, 21.217], [8.731, 4.31, 21.231], [10.176, 0.81, 22.751], [9.845, 2.562, 20.939], [0.821, 9.556, 22.323], [3.08, 9.868, 16.991], [8.733, 0.809, 21.228], [2.116, 0.806, 22.688], [4.133, 8.26, 14.207], [2.006, 9.735, 18.623], [2.067, 6.065, 20.738], [10.174, 7.806, 22.755], [7.318, 2.564, 20.745], [6.914, 8.753, 14.512], [9.888, 10.22, 12.847], [2.869, 1.459, 14.663], [8.49, 5.589, 16.575], [5.383, 9.342, 18.046], [4.091, 7.984, 10.584], [0.982, 4.193, 18.084], [2.416, 3.954, 13.972]]}, "structure_after_r2SCAN": {"cell_angstrom": [10.5, 10.5, 28.0], "elements": "O O O O Si O O Si Si Si O O Si O O O O Si Si O O O O O Si Si O Si O O O O O Si Si Si O Si Si Si Si O O O O O O Si O O O O O O O O O O Si Si Si O O Si O O Si O O O Si O O O O O Hf O O Hf O O O O Hf O O O O O O O Hf O Hf O Hf O O Hf O O Hf Hf Hf Hf O Hf Hf O O Hf O O Hf O O O O O O Hf Hf O Hf O O O O O Hf Hf Hf O O Hf O Hf O O Hf O O O Tl Tl O O Ac O O Ac", "tags": "10110100000110001001000101100101011111111000110110010101111011101001000121111222212212211111221112221112111221121212212121112112121222221221122211111111", "positions_angstrom": [[2.17, 6.208, 10.415], [8.428, 9.501, 7.391], [1.14, 2.738, 9.619], [10.552, 4.834, 15.058], [6.46, 1.243, 5.915], [6.489, 4.218, 12.2], [7.334, 5.438, 5.632], [0.918, 10.482, 6.429], [5.293, 10.36, 8.16], [8.407, 6.592, 6.09], [3.147, 2.494, 5.998], [8.407, 5.496, 13.611], [7.516, 8.209, 11.326], [2.041, 4.934, 5.968], [6.105, 4.55, 7.882], [6.341, 0.931, 7.507], [5.271, 0.057, 9.748], [0.314, 2.493, 8.242], [7.405, 8.448, 8.087], [2.064, 9.617, 10.001], [0.814, 1.424, 7.152], [8.409, 8.034, 5.26], [5.873, 8.886, 7.698], [4.687, 5.468, 9.861], [0.693, 5.272, 6.836], [6.305, 0.347, 10.975], [3.814, 10.342, 11.891], [3.574, 0.929, 6.043], [9.287, 2.164, 8.635], [5.296, 3.025, 10.012], [3.861, 0.274, 7.519], [5.311, 0.021, 14.892], [2.281, 0.068, 5.531], [0.659, 9.306, 9.245], [3.19, 7.251, 13.324], [9.289, 5.839, 14.905], [8.898, 8.427, 12.063], [0.768, 6.292, 9.629], [9.161, 1.289, 9.979], [6.879, 5.588, 12.977], [3.138, 9.13, 11.072], [7.872, 6.982, 7.582], [10.147, 10.115, 5.48], [5.003, 0.852, 5.245], [6.5, 9.457, 11.795], [0.164, 7.822, 9.718], [0.218, 3.897, 7.501], [5.406, 3.079, 11.685], [2.405, 8.357, 12.365], [9.927, 5.966, 6.065], [1.153, 6.205, 8.063], [6.818, 6.826, 11.907], [7.592, 0.254, 5.254], [2.104, 6.612, 14.331], [3.555, 4.084, 8.009], [7.723, 0.702, 10.272], [3.826, 6.13, 12.343], [6.004, 1.574, 11.977], [0.306, 3.53, 10.831], [6.264, 4.364, 6.25], [3.734, 6.399, 10.707], [10.16, 10.477, 9.816], [10.386, 5.03, 10.194], [4.898, 4.13, 8.922], [9.602, 2.394, 11.111], [6.743, 2.852, 5.8], [3.355, 4.049, 6.383], [1.062, 3.735, 12.189], [0.94, 9.397, 7.633], [4.732, 4.597, 5.694], [8.635, 9.6, 5.782], [7.521, 8.328, 9.698], [4.854, 9.374, 20.717], [9.794, 7.384, 14.984], [5.28, 3.473, 15.29], [3.483, 7.732, 18.856], [4.894, 1.702, 15.865], [7.623, 0.628, 22.476], [2.325, 9.373, 20.51], [1.083, 2.375, 22.099], [7.623, 7.631, 22.488], [3.73, 5.613, 16.608], [7.623, 4.124, 22.482], [5.18, 4.129, 22.525], [5.592, 5.235, 16.19], [5.18, 7.623, 22.528], [4.858, 2.377, 20.712], [0.388, 9.422, 16.964], [3.561, 0.462, 18.969], [5.976, 1.314, 17.52], [1.323, 7.027, 17.341], [8.728, 0.712, 18.907], [6.328, 2.375, 22.105], [10.102, 9.374, 20.719], [10.064, 3.745, 16.724], [8.921, 4.12, 18.797], [7.491, 2.422, 18.278], [5.181, 0.627, 22.528], [7.574, 5.884, 20.527], [6.327, 9.374, 22.108], [0.619, 2.357, 15.678], [6.306, 6.83, 17.421], [1.64, 0.742, 15.98], [1.078, 5.875, 22.101], [9.153, 9.46, 18.056], [7.798, 5.849, 18.321], [8.58, 2.47, 16.698], [3.74, 7.625, 20.996], [6.322, 5.876, 22.108], [7.7, 9.42, 16.923], [3.171, 2.088, 16.788], [8.987, 7.627, 21.01], [1.663, 9.629, 14.628], [7.573, 9.376, 20.523], [2.65, 5.856, 18.241], [4.857, 5.877, 20.708], [10.435, 4.129, 22.53], [6.513, 4.242, 17.825], [2.376, 7.628, 22.474], [4.021, 3.271, 12.403], [10.103, 5.879, 20.715], [2.362, 2.544, 18.489], [1.085, 7.881, 15.579], [1.197, 0.889, 18.097], [3.743, 4.126, 20.993], [6.026, 5.899, 14.341], [3.598, 4.11, 18.938], [2.33, 2.378, 20.51], [8.877, 7.589, 18.846], [2.376, 4.122, 22.468], [3.66, 10.046, 13.832], [3.745, 0.625, 20.994], [8.991, 4.127, 21.008], [10.436, 0.627, 22.528], [10.106, 2.379, 20.716], [1.082, 9.373, 22.1], [3.143, 9.661, 16.752], [8.993, 0.626, 21.005], [2.376, 0.623, 22.464], [4.226, 8.129, 14.179], [2.159, 9.544, 18.425], [2.327, 5.882, 20.515], [10.434, 7.623, 22.532], [7.578, 2.381, 20.521], [7.131, 8.652, 14.424], [10.067, 10.261, 12.736], [3.055, 1.34, 14.546], [8.601, 5.46, 16.392], [5.48, 9.232, 17.818], [4.108, 7.976, 10.46], [1.201, 4.118, 17.929], [2.433, 3.881, 13.971]]}, "run_times": ["melt and quench of 2 cells with the learned potential PET-MAD, 64 runs (152 atoms): 2,760 to 8,044 s each on 4 vCPUs (AMD EPYC).", "r²SCAN relaxation, 127 runs (152 atoms): 263 to 1,882 s each on 16 vCPUs (AMD EPYC, Intel Xeon).", "HSE06 single point, 4 runs (152 atoms): 665 to 1,235 s each on 16 vCPUs (AMD EPYC, Intel Xeon)."]}